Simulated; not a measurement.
{"formula": "K5OI2Br", "space_group": "Immm", "property": "relaxed structure and formation energy", "method": {"name": "r²SCAN+rVV10", "program": "dft"}, "notes": ["A learned potential took the relaxation's first steps, and DFT finished it. No distortion of lower symmetry was looked for, except any that an order of spins or orbitals brings, so the crystal may be unstable against one.", "The values with spin–orbit coupling rest on a further run, with no atom moved. All the others leave it out.", "The hull is built from a list of measured and predicted phases of these elements, in the same method. Most of those were relaxed by a learned potential and then loosely by DFT, which in a few left the potential's cell as it was.", "A label such as K1 counts that element's sites, in the structure's order.", "The formation energy is relative to bcc K, O₂ molecules, solid I₂ and solid Br₂.", "Our list of phases has no other structure of this formula, so none was compared.", "The gap in r²SCAN+rVV10 is typically 20 to 30% too narrow, by our tests."], "structure": {"cell": {"a": 5.097, "b": 7.488, "c": 16.412}, "sites": [["K", "2a", 0, 0, 0], ["K", "8l", 0, 0.2581, 0.3884], ["O", "2b", 0, 0.5, 0.5], ["I", "4i", 0, 0, 0.2117], ["Br", "2d", 0.5, 0, 0.5]], "relaxed_in": "r²SCAN+rVV10", "before_relaxation": {"source": "a calculated one from the Alexandria database", "space_group": "Immm", "cell": {"a": 5.234, "b": 7.818, "c": 16.673}, "sites": [["K", "2a", 0, 0, 0], ["K", "8l", 0, 0.2645, 0.3874], ["O", "2b", 0, 0.5, 0.5], ["I", "4i", 0, 0, 0.213], ["Br", "2d", 0.5, 0, 0.5]]}}, "values": {"formation_energy_eV_per_atom": -1.581, "energy_above_hull_meV_per_atom": 46, "cohesive_energy_eV_per_atom": 2.9, "band_gap_eV": 1.79, "gap_is_direct": true, "least_direct_gap_eV": 1.79, "density_g_per_cm3": 2.89, "volume_Å3_per_atom": 34.8, "magnetic_order": "none", "formation_energy_with_spin_orbit_eV_per_atom": -1.574, "band_gap_with_spin_orbit_eV": 1.79, "least_direct_gap_with_spin_orbit_eV": 1.79, "dimensions_of_bonding": 3, "is_polar": false, "nearest_neighbours_Å": {"K–O": 2.55, "K–I": 3.47, "K–Br": 3.69}, "neighbours": {"K1": "2 O at 2.55 Å (180° apart), 2 I at 3.47 Å, 8 K at 3.62 Å and 2 Br at 3.74 Å [KO₂I₂Br₂ octahedron, uneven bonds]", "K2": "1 O at 2.58 Å, 3 I (1 at 3.49 and 2 at 3.53 Å), 4 K (3 at 3.62 and 1 at 3.66 Å) and 2 Br at 3.69 Å [KOI₃Br₂ octahedron, uneven bonds, angles 84 to 97°]", "O": "6 K (2 at 2.55 and 4 at 2.58 Å)", "I": "7 K (1 at 3.47, 2 at 3.49 and 4 at 3.53 Å)", "Br": "10 K (8 at 3.69 and 2 at 3.74 Å)"}, "lowest_mixture_of_other_formulas": [{"formula": "K4OI2", "space_group": "I4/mmm", "share_of_atoms": 0.778, "formation_energy_eV_per_atom": -1.526, "structure_is_from": "the Materials Project"}, {"formula": "KBr", "space_group": "Fm-3m", "share_of_atoms": 0.222, "formation_energy_eV_per_atom": -1.979, "structure_is_from": "the Materials Project"}], "energy_above_that_mixture_meV_per_atom": 46}, "notes_on_the_results": {"notes": ["No moments survive from a start with parallel spins.", "The band gap is direct, at Γ."], "on_the_method": {"known_error": "On compounds with a large volume per atom in our tests, it missed measured formation enthalpies by 0.06 eV per atom and volumes by 1.7% on average. Its competing phases and elements may have used any of our builds. Put on one zero, their energies agreed within 0.13 meV per atom in nine of ten, but about one magnetic run in fifty ended in another state."}}, "run_times": {"relaxation_and_ground_state": ["The learned potential PET-MAD, first guess at the structure, which DFT may not use (9 atoms): 10 s on 4 vCPUs (AMD EPYC).", "r²SCAN+rVV10 single point, 2 runs (9 atoms): 8 s (24 k-points) and 16 s (36 k-points, spin-polarised) on 4 vCPUs (Intel Xeon).", "r²SCAN+rVV10 relaxation (9 atoms, 36 k-points, 5 steps): 28 s on 4 vCPUs (Intel Xeon).", "r²SCAN+rVV10 relaxation (9 atoms, 135 k-points, 2 steps): 10 s on 16 vCPUs (Intel Xeon).", "r²SCAN+rVV10 single point with band energies (9 atoms, 36 k-points, bands at 60 k-points): 7 s on 16 vCPUs (Intel Xeon).", "r²SCAN+rVV10 single point with band energies (9 atoms, 36 k-points, bands at 4 k-points): 15 s on 4 vCPUs (Intel Xeon).", "r²SCAN+rVV10+SOC single point with band energies (9 atoms, 24 k-points, bands at 8 k-points): 9 s on 16 vCPUs (Intel Xeon).", "Together these used 12 vCPU-minutes."]}}